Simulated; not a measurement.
{"formula": "ZrTiSbAs", "space_group": "P6_3mc", "property": "Mössbauer parameters", "of": {"nucleus": "121Sb"}, "method": {"name": "r²SCAN", "program": "dft", "known_error": "In our tests its isomer shifts missed 16 measured ones by 0.5 mm/s on average, and its quadrupole couplings missed 83 measured ones of various elements, three of them Sb's, by 10% in the median."}, "notes": ["The parameters are for atoms at rest. Velocities are for the γ ray of 37.13 keV. The coupling is eQVzz, for the ground level's tabulated quadrupole moment Q of −543 mb (Stone, IAEA, INDC(NDS)-0833, 2021).", "The isomer shift is against InSb, from the density at the nucleus by a straight line that is fitted to the measured shifts of 16 sites. In our tests that line put InSb itself at +0.47 mm/s, and not at zero. How well it ranks similar crystals hasn't been tested.", "Spin–orbit coupling is left out, which can move the gradients at and beside Sb. In our tests it moved some heavy elements' by next to nothing, and Bi's in Bi₂Se₃ by over half."], "structure": {"cell": {"a": 3.844, "c": 12.972}, "sites": [["Zr", "2b", "1/3", "2/3", 0], ["Ti", "2b", "1/3", "2/3", 0.286], ["Sb", "2b", "1/3", "2/3", 0.6501], ["As", "2a", 0, 0, 0.3837]], "relaxed_in": "r²SCAN", "starting_structure": "a calculated one from the Open Quantum Materials Database"}, "values": {"sites": {"Sb": {"isomer_shift_mm_per_s": 1.22, "quadrupole_coupling_mm_per_s": 2.13, "Vzz_1e21_V_per_m2": -4.85, "asymmetry": 0, "Vzz_axis": "along c"}}}, "ground_state": {"method": "r²SCAN", "program": "dft", "energy_above_hull_meV_per_atom": 5, "magnetic_order": "none"}, "notes_on_the_results": {"notes": ["By Löwdin's projections, Sb's valence shell holds 1.58 s and 3.76 p electrons, of which the p orbital along the axis of Vzz holds 1.29 electrons, and the two across it 1.23 each on average. These counts move charge from anions to cations, so they compare only between sites with like neighbours, and to about 0.03 electron. In our tests an imbalance of under 0.2 electron followed the gradient poorly. In a few test crystals an s electron was worth about −19 mm/s of shift, and a p electron +1."]}, "run_times": {"this_property": ["r²SCAN single point with electric field gradients (8 atoms, 3,087 k-points): 15 s on 16 vCPUs (AMD EPYC).", "r²SCAN single point with electric field gradients (8 atoms, 1,445 k-points): 37 s on 4 vCPUs (Intel Xeon).", "r²SCAN single point (8 atoms, 676 k-points): 33 s on 4 vCPUs (AMD EPYC).", "Together these used 8.7 vCPU-minutes."]}}